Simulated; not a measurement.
{"formula": "KNaPdTe2", "space_group": "Cmc2_1", "property": "refractive index and optical absorption", "method": {"name": "r²SCAN+rVV10 by independent particles, moved to HSE06's gap, without excitons, local fields, phonons or spin–orbit coupling", "program": "dft", "known_error": "In our tests on 54 crystals with direct gaps over 1.2 eV, it missed the refractive index measured below the gap by 3% on average, while Abbe numbers were about a quarter too high, and absorption near the edge was often only half the measured."}, "notes": ["If p, d or f levels of Te form a band edge, spin–orbit coupling mixes them, which can brighten a weak or forbidden transition, though not one that parity forbids, and can shrink the spread between polarisations.", "The onsets share the error of HSE06's gap. In our tests on nine compounds of Pd, Pt or Ir without moments, none an oxide, fluoride or chloride, HSE06 missed the measured gap by 0.3 eV on average, either way.", "Coordinates of k are in the reciprocal axes of the conventional cell.", "The remaining notes are on the crystal's structure and ground state.", "Without spin–orbit coupling, a narrow gap in r²SCAN+rVV10 of a compound of Sb, Te, Hg or Tl can be too wide as well as too narrow."], "caution": "Some of these results are doubtful; see the notes after them.", "values": {"refractive_index_at_long_wavelengths": 2.77, "electronic_permittivity": 7.83, "refractive_index_at_589_nm": 3.88, "refractive_index_at_589_nm_by_polarisation": {"along a": 5.28, "along b": 2.99, "along c": 3.36}, "birefringence_at_long_wavelengths": 0.851, "birefringence_at_589_nm": 2.286, "abbe_number": null, "onset_of_direct_absorption_at_1_per_μm_eV": 1.84, "onset_above_band_gap_eV": 0.5, "onset_of_direct_absorption_at_10_per_μm_eV": 2.02, "direct_absorption_at_589_nm_per_μm": 20, "efficiency_of_an_ideal_solar_cell_0.5_μm_thick_by_direct_absorption_percent": 17.4}, "structure": {"cell": {"a": 4.004, "b": 12.109, "c": 12.216}, "sites": [["K", "4a", 0, 0.172, 0], ["Na", "4a", 0, 0.4429, 0.2222], ["Pd", "4a", 0, 0.138, 0.3418], ["Te", "4a", 0, 0.2744, 0.7281], ["Te", "4a", 0, 0.4479, 0.956]], "relaxed_in": "r²SCAN+rVV10", "starting_structure": "a calculated one, made by putting other elements into a structure from the Materials Project or the Crystallography Open Database and relaxing it with the learned potential PET-OMat"}, "ground_state": {"method": "r²SCAN+rVV10", "program": "dft", "energy_above_hull_meV_per_atom": 24, "magnetic_order": "none"}, "notes_on_the_results": {"notes": ["Every transition is moved up by 0.47 eV, which makes the least direct gap 1.84 eV, as in HSE06. The band gap in HSE06 is 1.34 eV, and without phonons nothing is absorbed between the two.", "The transition across r²SCAN+rVV10's least direct gap, at a point near k = (0.21, 0.61, 0), is weak: its Kane energy 2|p|²/m is 0.80 eV, as a mean over polarisations (2.3 along a, 0.11 along b and 0.01 along c). The first transition at that point whose mean Kane energy is 1 eV or more lies 0.44 eV higher.", "Some polarisation reaches 1 per μm at 1.84 eV, and at 1.94 eV all of them do, a spread of 0.11 eV. By axis, it is first reached at 1.84 eV along a, 1.88 eV along b and 1.94 eV along c.", "Up to 9 eV, the mean ε₂, smoothed by 0.1 eV, has peaks of 15 at 2.5 eV, 6.8 at 5.0 eV and 5.6 at 6.3 eV.", "Light of 589 nm lies above the direct gap, so the index there is the real part of a complex one, which we haven't tested and which can change fast with the wavelength. The mean index doesn't rise from 656 nm to 486, where it is 3.75 and 2.87, so it has no Abbe number.", "The mean indices, the absorption, its onsets and the efficiency are from n and k averaged over the three principal polarisations, whose permittivities are the eigenvalues of the complex tensor. The electronic permittivity is the mean of those eigenvalues in the static limit, and so needn't be the mean index squared. At 589 nm the three polarisations have indices of 2.99, 3.36 and 5.28, and coefficients 4πk/λ of 6.1, 16 and 39 per μm. Where the polarisations differ much, a real film or powder can be far from their mean, depending on its grains' size and orientation.", "Sunlight (AM1.5G) offers 35.1 mA/cm² above the band gap of 1.34 eV, of which a film 500 nm thick on a mirror, with no reflection at its front, absorbs 18.5 by direct transitions. With only the radiative loss of a perfect absorber with that gap, a film's efficiency would be 17.4%. With so indirect a gap a real film also absorbs with a phonon's help, as silicon does, and could be far more efficient.", "Spin–orbit coupling, which is left out, narrows the least direct gap by 0.11 eV, and may move the onsets by as much."]}, "run_times": {"this_property": ["HSE06 single point with band energies (10 atoms, 96 k-points, bands at 5 k-points): 85 s on 16 vCPUs (Intel Xeon).", "HSE06 single point (10 atoms, 96 k-points): 64 s on 16 vCPUs (Intel Xeon).", "r²SCAN+rVV10 single point with independent-particle optics (10 atoms, 96 k-points, 131 bands, k·p interpolation between the k-points): 79 s on 4 vCPUs (Intel Xeon).", "r²SCAN+rVV10 single point with independent-particle optics (10 atoms, 96 k-points, 1 k-point for the optics, 27 empty bands): 51 s on 4 vCPUs (Intel Xeon).", "Together these used 48 vCPU-minutes."]}}